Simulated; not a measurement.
{"formula": "C6H8N2O2S", "space_group": "P-1", "property": "orbital make-up of the electronic states", "method": {"name": "r²SCAN+rVV10, with Löwdin's projections of the states", "program": "our DFT code", "known_error": "In our tests on 61 crystals, our DFT code and VASP agreed within 0.05 eV on a centre and 1 point on a share nine times in ten, but another choice of orbitals often changes a share by 10 to 60% of itself, and typically moves a centre by 0.1 eV, or by 0.3 for an early metal's d and 0.7 for a metal's p."}, "notes": ["Our DFT code projects the states on free atoms' orbitals, made orthogonal by Löwdin's method, and our own script averages over energy, so counts and shares are approximate.", "A shell's centre is the mean energy of the middle 80% of its filled states, over all its element's atoms, and its marks are the means around their 10% and 90% points. Its count includes its share of the bonds, so a formally empty shell has one too.", "Energies are from the valence-band top, and states are counted down to −12 eV. A shell may have gaps between its marks, so its centre is a mean and needn't be a level. Weight in a distant band can pull a mark far out, and the centre too.", "The shares of the highest filled and the lowest empty state are means over any states that are degenerate with them. Those within 0.3 eV can differ, since a flatter band nearby can outweigh that state.", "The rest of the states lies in shells that aren't named, such as most elements' outer s, or in no orbital, as between the atoms.", "The remaining notes are on the crystal's structure and ground state.", "In a crystal of molecules, the gap in r²SCAN+rVV10 was typically 35 to 45% narrower than by G₀W₀ in our tests."], "caution": "Some of these results are doubtful; see the notes after them.", "structure": {"cell": {"a": 7.695, "b": 10.183, "c": 10.089, "alpha": 64.58, "beta": 79.95, "gamma": 90.11}, "sites": [["C", "2i", 0.0246, 0.3048, 0.0783], ["C", "2i", 0.1237, 0.0103, 0.2424], ["C", "2i", 0.1335, 0.0641, 0.8336], ["C", "2i", 0.1721, 0.2774, 0.1663], ["C", "2i", 0.2088, 0.4317, 0.4282], ["C", "2i", 0.2111, 0.5772, 0.294], ["C", "2i", 0.2598, 0.1411, 0.1743], ["C", "2i", 0.2647, 0.8189, 0.8877], ["C", "2i", 0.3313, 0.6476, 0.6319], ["C", "2i", 0.3642, 0.2088, 0.4705], ["C", "2i", 0.389, 0.6649, 0.253], ["C", "2i", 0.4595, 0.4206, 0.7759], ["H", "2i", 0.0547, 0.6106, 0.9116], ["H", "2i", 0.0689, 0.9833, 0.3597], ["H", "2i", 0.0753, 0.3329, 0.9601], ["H", "2i", 0.116, 0.2636, 0.2792], ["H", "2i", 0.0919, 0.3597, 0.45], ["H", "2i", 0.1025, 0.6365, 0.3195], ["H", "2i", 0.1778, 0.9142, 0.2352], ["H", "2i", 0.1879, 0.5588, 0.1992], ["H", "2i", 0.2144, 0.4458, 0.5292], ["H", "2i", 0.2687, 0.3727, 0.1131], ["H", "2i", 0.3256, 0.1576, 0.0622], ["H", "2i", 0.3609, 0.1182, 0.243], ["H", "2i", 0.3308, 0.3672, 0.7884], ["H", "2i", 0.3948, 0.7667, 0.1521], ["H", "2i", 0.4074, 0.6937, 0.3427], ["H", "2i", 0.4652, 0.4366, 0.8758], ["O", "2i", 0.1012, 0.1895, 0.8036], ["O", "2i", 0.1766, 0.6005, 0.6773], ["O", "2i", 0.2344, 0.1216, 0.5291], ["O", "2i", 0.3474, 0.7114, 0.9207], ["N", "2i", 0.0223, 0.957, 0.84], ["N", "2i", 0.0983, 0.8272, 0.8587], ["N", "2i", 0.3623, 0.3559, 0.3986], ["N", "2i", 0.4723, 0.5647, 0.6475], ["S", "2i", 0.3395, 0.9916, 0.8749], ["S", "2i", 0.4104, 0.8361, 0.5338]], "relaxed_in": "r²SCAN+rVV10", "starting_structure": "a measured one from the Crystallography Open Database"}, "values": {"filled_shells": {"C 2p": {"electrons_per_atom": 2.6, "centre_eV": -5.28, "lower_mark_eV": -9.1, "upper_mark_eV": -2.7}, "H 1s": {"electrons_per_atom": 0.7, "centre_eV": -5.14, "lower_mark_eV": -10.0, "upper_mark_eV": -2.5}, "O 2p": {"electrons_per_atom": 4.6, "centre_eV": -3.53, "lower_mark_eV": -6.7, "upper_mark_eV": -0.8}, "N 2p": {"electrons_per_atom": 3.3, "centre_eV": -6.02, "lower_mark_eV": -11.3, "upper_mark_eV": -0.2}, "S 3p": {"electrons_per_atom": 4.0, "centre_eV": -3.17, "lower_mark_eV": -7.9, "upper_mark_eV": -1.1}}, "shares_within_0.3_eV_of_the_valence_band_top_percent": {"N 2p": 54, "O 2p": 28, "C 2p": 8, "H 1s": 6, "S 3p": 1, "the rest": 3}, "shares_within_0.3_eV_of_the_conduction_band_bottom_percent": {"S 3p": 31, "C 2p": 27, "O 2p": 7, "N 2p": 4, "H 1s": 3, "the rest": 28}, "shares_of_the_highest_filled_state_percent": {"N 2p": 53, "O 2p": 30, "C 2p": 8, "H 1s": 6, "S 3p": 1, "the rest": 3}, "shares_of_the_lowest_empty_state_percent": {"S 3p": 30, "C 2p": 28, "O 2p": 7, "N 2p": 5, "H 1s": 3, "the rest": 27}}, "ground_state": {"method": "r²SCAN+rVV10", "program": "our DFT code", "energy_above_hull_meV_per_atom": 224, "magnetic_order": "none"}, "notes_on_the_results": {"notes": ["What a shell has below the lowest energy that is counted, as in the 2s bands of N, O and F, is left out, so its count can be short. That limit may run through a band here, so the marks and centres of N 2p may depend on it.", "The remaining notes are on the crystal's structure and ground state.", "Its volume ends 8% smaller than in the measured structure from which it began. The calculation leaves out thermal and zero-point expansion.", "Another structure of this formula, a measured one (COD 2016151) in space group P-1 too, made of separate C₆H₈O₂N₂S molecules whose atoms are bonded differently, lies 59 meV per atom below the crystal."]}, "run_times": {"this_property": ["Our DFT code, r²SCAN+rVV10 single point with density of states (76 atoms, 36 k-points, 336-point k-mesh for the density of states): 2.2 min on 16 vCPUs (AMD EPYC)."]}}